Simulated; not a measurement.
{"title": "Selective deposition: a molecule's loss from a full layer of aniline on amorphous Ta₂O₅ with 4.7 OH per nm², by H₂O [water]", "notation": "A star marks what is bound to the surface. Where an atom or a bond is called the face's, it may be the layer's.", "scope": "Only a few sorts of loss were searched, and “the by-product” is whatever leaves the layer. No other isomer of what leaves was searched.", "series": [{"series": "Selective deposition: a molecule's loss from a layer of aniline on each surface, by H₂O [water]", "what_changes": "the surface"}, {"series": "Selective deposition: a molecule's loss from a layer of each inhibitor on amorphous Ta₂O₅ with 4.7 OH per nm², by H₂O [water]", "what_changes": "the inhibitor"}, {"series": "Selective deposition: a molecule's loss from a layer of aniline on amorphous Ta₂O₅ with 4.7 OH per nm², by each co-reactant", "what_changes": "the co-reactant"}], "method": {"slab": "The slab was cut from a glass that the learned potential PET-MAD-S 1.6 quenched from the melt, and that r²SCAN+rVV10 relaxed to zero stress. Its lower part is held, and carries three split water molecules. That potential placed the water, and annealed the slab, and r²SCAN+rVV10 then chose among several forms. It carries a layer of C₆H₆N from aniline, held by N–Ta bonds, in place of some of the face's OH (aniline + OH* → C₆H₆N* + H₂O), with 5 in the cell, or 3.9 per nm². Learned potentials proposed that packing, and it's full by our own criterion. For each sort of loss up to three molecules were tried, from the half that the potential finds better held (or the nearest pairs, for a disulfide), and the easiest is given. A weaker one may go sooner, and the last ones later. For this record DFT relaxed all but the 49 held atoms of the slab's 157 (Ta₂₄C₃₀H₃₇N₅O₆₁), in a periodic cell of 11.13 by 11.42 Å at 92° (1.27 nm²) that is 32.5 Å high.", "dft": "Plane-wave PAW DFT, with a cutoff of 540 eV (around which the plane waves fade out), the Γ point alone, Gaussian smearing of 0.01 eV and a dipole correction. Each gas is one molecule in a box, at the same cutoff. Structures were converged on r²SCAN+rVV10's own forces, to 0.03 eV/Å unless a doubt says otherwise, by our optimiser, in which a learned potential only chooses the next point. Each energy is then a single point with a search for lower electronic states, magnetic ones included. The values in HSE06-D3(BJ), optB88-vdW, rev-vdW-DF2 and ωB97M-V are such single points on r²SCAN+rVV10's structures, and not those methods' own minima or saddles.", "search_for_poses": "The bound state is the lowest unreacted one that the searches for reactions met, so only places near the reacting sites were tried.", "search_for_reactions": "The sorts of reaction were chosen by rule, from the molecule's groups and the face's sites. Each was searched with the potential PET-MAD (PET-MAD-S 1.6, learned from r²SCAN without spin), with D3(BJ) added, from many docked starts at a few sites of each kind, by climbing from half-made bonds and by driving them. DFT followed the likeliest paths of the likeliest sorts, going by their tops and by how firmly their products are held. A product is its own path's, and a lower one may lie at another site. A saddle has a negative curvature in DFT, and was followed down on both sides. No barrier was searched for between the gas, the bound state and a path's own start. A lower path, or another reaction altogether, may exist.", "warnings": "The optimiser's points go through the program's interface for dynamics, which can warn of a trajectory's energy whenever the search jumps to an unrelated structure. A real change of electronic state at a given structure shows against its single point, and is then listed as a doubt.", "states": "All of these are r²SCAN+rVV10's, unless a key names another method. An atom's number is its place in the cell, and a bonded neighbour is any atom within about 1.3 times the sum of the covalent radii, which at a saddle can be a mere contact. Energies count from the surface before the step, with any arriving gas far away. An imaginary wavenumber is from DFT's curvature along a direction that the optimiser's model gave, so its size is a lower limit. A slab's gap and edges are those of the whole thin slab at its k-points, surface states and underside included, so they aren't the material's own. Where a molecule has no bound empty level, its LUMO is a state of its box. The dipole is the whole cell's, and is positive where its positive end is on top. Lists of vibrations hold the other atoms still, and so can give a smaller imaginary one. Positions are those of the molecule and the atoms that hold it, with the vacuum along +z."}, "known_errors": ["This method's transition states missed our check against measurements: r²SCAN+rVV10 put 18 of 19, mostly of small molecules on silicon and metals, lower against the gas than experiments do, and was off by 0.38 eV on average (76% of their mean size, or 3.7 decades in a rate at 250 °C), and rev-vdW-DF2 by 0.30 eV (59%). A second check judged r²SCAN+rVV10's mean errors by pass marks that we fixed beforehand. Its measurements are mostly of small molecules, and its desorptions mostly of weakly bound ones, near 200 K. The 55 free-energy barriers to desorption from metals were 22% off, mostly too high, which passes, but is no better than guessing one value for all (rev-vdW-DF2 was 30% off, mostly too low, and misses). Without Au and Ag r²SCAN+rVV10's error is 32%, which would miss. The 31 on bare oxides and graphite were 18% off, which passes (rev-vdW-DF2 was 29% off, and misses). The 20 prefactors of desorption were 1.5 decades off, mostly too high, which only just passes, but is no better than guessing one value for all. The 16 free-energy barriers to a first reaction on metals were 26% off, mostly too low, which misses (rev-vdW-DF2 was 26% off, mostly too low, and misses). The 14 free-energy barriers to a layer's decomposition on metals were 51% off, mostly too high, which misses, and is no better than guessing one value for all (rev-vdW-DF2 was 50% off, and misses). The worst was four times too high, in a perfect layer that left its fragments no free site, and 3 more layers gave no value. The 10 chances that a precursor reacts at a collision were 4.2 decades off, too high in 8, which misses, and is no better than guessing one value for all (rev-vdW-DF2 was 4.0 decades off, too high in 8, and misses). About half of those references are our estimates from the dose that saturates a face, whereas the calculation is for its best site. The 12 chances that H₂ or CH₄ reacts at a collision with a metal were 1.6 decades off, too high in 12, which passes (rev-vdW-DF2 was 1.0 decades off, too high in 10, and passes). The 43 full layers' densities were 27% off, which misses. On metals the outcome was right for 42 of 43 molecules that react on heating, and 18 of 27 that leave whole, which misses. Another 5 of its slowest cases hadn't ended. No rate was checked for a precursor of Mo, Ru or Hf, on a native oxide, or for any precursor on a layer.", "Outside the rates, energies are electronic ones, extrapolated to no smearing, with no zero-point, thermal or entropy terms and no spin–orbit coupling. They hold for this slab and coverage, and the slab's size wasn't varied for this case.", "The layer is one small, perfect patch, and its neighbours' rearranging adds noise to every energy. A molecule beside a gap, a step or an earlier loss may go much sooner. One that has made further bonds to the face or to its neighbours, which this layer leaves out, may go much later.", "These are calculated steps on ideal slabs, and no forecast of whether or where a film grows, even where the methods agree. A rule that we built on such steps called 22 of 50 published cases of selective deposition rightly (44%), where always saying “no selectivity” gets 25.", "The Ta₂O₅ slab isn't in its lowest form. The values here count from the slab as it was prepared, unless they say otherwise."], "doubts": ["This is one patch of 1.3 nm² of one glass, whose sites differ from each other and from other patches'.", "Some of these results are doubtful; see the notes after them."], "binding": {"value": {"quantity": "adsorption energy, which is negative where it binds. With its sign turned it's the barrier to desorption, if none lies in the way of adsorption", "eV": {"r²SCAN+rVV10": -0.92, "HSE06-D3(BJ)": -0.78, "optB88-vdW": -0.84, "rev-vdW-DF2": -0.79, "ωB97M-V": -0.86}, "agreement": "The slab's 5 methods with dispersion agree on the sign, and span 0.14 eV, or 15% of r²SCAN+rVV10's value."}, "held_by": "1 bond between its O and the face's Ta", "shortest_distances_Å": {"its O to the face's Ta": 2.21}, "states": {"the surface alone": {"bonded_neighbours_Å": {"Ta72": "O56 1.85, O68 1.91, O66 1.93, O63 2.07, N119 1.97"}, "bader_charges_e": {"Ta72": 2.9}, "gap_eV": {"r²SCAN+rVV10": 1.61, "HSE06-D3(BJ)": 2.29}, "band_edges_from_the_vacuum_eV": {"r²SCAN+rVV10": {"highest_filled": -4.81, "lowest_empty": -3.2}, "HSE06-D3(BJ)": {"highest_filled": -5.17, "lowest_empty": -2.88}}, "dipole_e_Å": 0.24}, "the free molecule": {"bonded_neighbours_Å": {"O158": "H159 0.96, H160 0.96", "H160": "O158 0.96"}, "bader_charges_e": {"O158": -1.13, "H160": 0.57}, "homo_lumo_gap_eV": {"r²SCAN+rVV10": 7.22, "HSE06-D3(BJ)": 7.97}}, "the bound molecule": {"bonded_neighbours_Å": {"Ta72": "O68 1.90, O66 1.92, O56 1.97, O63 2.07, O158 2.21, N119 2.02", "O158": "H159 0.97, H160 0.98, Ta72 2.21", "H160": "O158 0.98"}, "bader_charges_e": {"Ta72": 2.98, "O158": -1.23, "H160": 0.64, "sum over the atoms from the gas": 0.04}, "gap_eV": {"r²SCAN+rVV10": 1.68, "HSE06-D3(BJ)": 2.35}, "dipole_e_Å": 0.4}}, "vibrations": {"method": "r²SCAN+rVV10, harmonic, with imaginary wavenumbers written as negative", "moving_atoms": "H2O", "zero_point_energy_less_the_reactants_eV": 0.1, "wavenumbers_per_cm": [3785, 3536, 1588, 619, 389, 343, 311, 216, 123]}, "positions_Å": "O56 9.29 3.14 14.70; O63 8.37 5.70 15.19; O66 6.38 4.18 15.14; O68 7.45 2.09 16.50; Ta72 8.03 3.84 16.04; N119 7.55 4.73 17.79; O158 10.02 3.96 17.01; H159 10.18 4.21 17.93; H160 10.71 3.33 16.74"}, "reactions": [{"sort": "the group's replacement by the co-reactant", "equation": "C₆H₆N* + H₂O → aniline + OH*", "reacting_bonds": {"where_the_path's_search_began": "at a Ta atom bonded to one C, one N and four O, for the first molecule that was tried", "bonds_to_form": ["H159–N119", "O158–Ta72"], "bonds_to_break": ["O158–H159"], "bonds_free_to_break_or_stay": ["N119–Ta72", "C120–Ta72"]}, "outcome": "One saddle was found on the path.", "values": [{"quantity": "barrier, from the bound molecule to the highest saddle", "eV": {"r²SCAN+rVV10": 0.6, "HSE06-D3(BJ)": 0.58, "optB88-vdW": 0.56, "rev-vdW-DF2": 0.57, "ωB97M-V": 0.62}, "agreement": "The slab's 5 methods with dispersion span 0.06 eV, or 10% of r²SCAN+rVV10's value."}, {"quantity": "energy of the highest saddle, from the reactants apart", "eV": {"r²SCAN+rVV10": -0.31, "HSE06-D3(BJ)": -0.2, "optB88-vdW": -0.27, "rev-vdW-DF2": -0.22, "ωB97M-V": -0.24}, "agreement": "The slab's 5 methods with dispersion agree on the sign, and span 0.11 eV, or 35% of r²SCAN+rVV10's value."}, {"quantity": "reaction energy with all the products on the surface, from the reactants apart", "eV": {"r²SCAN+rVV10": -1.32, "HSE06-D3(BJ)": -1.22, "optB88-vdW": -1.29, "rev-vdW-DF2": -1.19, "ωB97M-V": -1.4}, "agreement": "The slab's 5 methods with dispersion agree on the sign, and span 0.21 eV, or 16% of r²SCAN+rVV10's value."}, {"quantity": "reaction energy with the by-product in the gas, from the reactants apart", "eV": {"r²SCAN+rVV10": 0.04, "HSE06-D3(BJ)": 0.24, "optB88-vdW": 0.26, "rev-vdW-DF2": 0.02, "ωB97M-V": 0.17}, "agreement": "The slab's 5 methods with dispersion agree on the sign, and span 0.24 eV, about a value near zero."}, {"quantity": "desorption energy of the by-product, which includes the surface's relaxation afterwards, with no barrier searched for", "eV": {"r²SCAN+rVV10": 1.36, "HSE06-D3(BJ)": 1.45, "optB88-vdW": 1.54, "rev-vdW-DF2": 1.21, "ωB97M-V": 1.57}, "agreement": "The slab's 5 methods with dispersion agree on the sign, and span 0.36 eV, or 26% of r²SCAN+rVV10's value."}], "states": [{"state": "the path's start", "is": "a minimum", "energy_eV": -0.92, "lengths_Å": {"H159–N119": 2.68, "O158–Ta72": 2.21, "O158–H159": 0.97, "N119–Ta72": 2.02, "C120–Ta72": 3.19}, "bonded_neighbours_Å": {"Ta72": "O68 1.90, O66 1.92, O56 1.97, O63 2.07, O158 2.21, N119 2.02", "N119": "H126 1.02, C120 1.39, Ta72 2.02", "C120": "N119 1.39, C125 1.40, C121 1.41", "O158": "H159 0.97, H160 0.98, Ta72 2.21", "H159": "O158 0.97"}, "bader_charges_e": {"Ta72": 2.98, "N119": -1.32, "C120": 0.42, "O158": -1.23, "H159": 0.63, "sum over the atoms from the gas": 0.04}, "gap_eV": {"r²SCAN+rVV10": 1.68, "HSE06-D3(BJ)": 2.35}, "dipole_e_Å": 0.4}, {"state": "the saddle", "is": "a saddle", "energy_eV": -0.31, "lengths_Å": {"H159–N119": 1.39, "O158–Ta72": 2.1, "O158–H159": 1.14, "N119–Ta72": 2.21, "C120–Ta72": 3.33}, "angles_deg": {"O158–H159–N119": 135, "Ta72–N119–H159": 74, "H159–O158–Ta72": 82, "N119–Ta72–O158": 66, "C120–Ta72–O158": 69}, "imaginary_wavenumber_per_cm": 1081, "bonded_neighbours_Å": {"Ta72": "O56 1.90, O68 1.91, O66 1.93, O63 2.04, O158 2.10, N119 2.21, H159 2.26", "N119": "H126 1.02, C120 1.41, Ta72 2.21", "C120": "C125 1.40, C121 1.40, N119 1.41", "O158": "H160 0.97, H159 1.14, Ta72 2.10", "H159": "O158 1.14, Ta72 2.26"}, "bader_charges_e": {"Ta72": 3.02, "N119": -1.32, "C120": 0.37, "O158": -1.26, "H159": 0.59}, "gap_eV": {"r²SCAN+rVV10": 1.56, "HSE06-D3(BJ)": 2.23}, "dipole_e_Å": 0.32}, {"state": "the path's end", "is": "a minimum", "energy_eV": -1.32, "lengths_Å": {"H159–N119": 1.02, "O158–Ta72": 1.91, "O158–H159": 2.61, "N119–Ta72": 2.37, "C120–Ta72": 3.47}, "bonded_neighbours_Å": {"Ta72": "O56 1.89, O158 1.91, O68 1.93, O66 2.00, O63 2.04, N119 2.37", "N119": "H159 1.02, H126 1.02, C120 1.46, Ta72 2.37", "C120": "C125 1.39, C121 1.39, N119 1.46", "O158": "H160 0.97, Ta72 1.91", "H159": "N119 1.02"}, "bader_charges_e": {"Ta72": 3.02, "N119": -1.15, "C120": 0.28, "O158": -1.21, "H159": 0.41}, "gap_eV": {"r²SCAN+rVV10": 1.7, "HSE06-D3(BJ)": 2.38}, "dipole_e_Å": 0.45}, {"state": "the surface after the step", "is": "a minimum", "lengths_Å": {"O158–Ta72": 1.88}, "bonded_neighbours_Å": {"Ta72": "O56 1.86, O158 1.88, O68 1.90, O66 1.93, O63 2.06", "O158": "H160 0.97, Ta72 1.88"}, "bader_charges_e": {"Ta72": 2.99, "O158": -1.19}, "gap_eV": {"r²SCAN+rVV10": 1.55, "HSE06-D3(BJ)": 2.21}, "band_edges_from_the_vacuum_eV": {"r²SCAN+rVV10": {"highest_filled": -4.79, "lowest_empty": -3.24}, "HSE06-D3(BJ)": {"highest_filled": -5.15, "lowest_empty": -2.94}}, "dipole_e_Å": 0.2}, {"state": "the leaving gas", "is": "a molecule of C₆H₇N", "lengths_Å": {"H159–N119": 1.01}, "bonded_neighbours_Å": {"N119": "H159 1.01, H126 1.01, C120 1.39", "C120": "N119 1.39, C125 1.40, C121 1.40", "H159": "N119 1.01"}, "bader_charges_e": {"N119": -1.15, "C120": 0.42, "H159": 0.39}, "homo_lumo_gap_eV": {"r²SCAN+rVV10": 4.29, "HSE06-D3(BJ)": 5.05}}], "vibrations_at_its_top": {"method": "r²SCAN+rVV10, harmonic, with imaginary wavenumbers written as negative", "moving_atoms": "C6H8NOTa", "zero_point_energy_less_the_reactants_eV": 0.0, "wavenumbers_per_cm": [3575, 3455, 3182, 3173, 3168, 3158, 3149, 1877, 1633, 1615, 1520, 1496, 1395, 1371, 1361, 1264, 1232, 1201, 1175, 1102, 1050, 1016, 1001, 984, 900, 866, 847, 798, 780, 725, 709, 685, 633, 586, 537, 488, 472, 430, 395, 274, 238, 218, 202, 165, 146, 116, 102, 85, 74, 57, -1085]}, "positions_Å": {"the saddle": "O56 9.30 3.14 14.69; O63 8.37 5.70 15.22; O66 6.37 4.22 15.21; O68 7.43 2.10 16.46; Ta72 8.09 3.82 15.99; N119 7.58 4.57 18.00; C120 7.42 5.87 18.53; C121 6.42 6.12 19.48; C122 6.31 7.37 20.07; C123 7.16 8.41 19.70; C124 8.15 8.16 18.75; C125 8.29 6.90 18.17; H126 6.90 3.94 18.43; H127 5.74 5.33 19.77; H128 5.56 7.53 20.84; H129 7.07 9.39 20.16; H130 8.85 8.93 18.48; H131 9.08 6.72 17.46; O158 9.73 3.96 17.30; H159 8.91 4.17 18.07; H160 10.47 3.34 17.42", "the surface after the step": "O56 9.36 3.17 14.69; O63 8.40 5.68 15.17; O66 6.38 4.32 15.40; O68 7.44 2.07 16.35; Ta72 8.15 3.79 15.95; O158 8.87 4.20 17.63; H160 9.65 3.79 18.03"}}], "rates": {"about": "Rates are by transition-state theory, from each named method's energies on r²SCAN+rVV10's structures, with a value for each temperature. The spread is the range of the methods' logarithms. rev-vdW-DF2 and optB88-vdW are close kin, so their agreement shows little. Gases are ideal, with their translation, rigid rotation, symmetry number and spin. Calculated vibrations are r²SCAN+rVV10's harmonic ones, of the whole molecule and of the surface's light atoms that it engages. A small imaginary one counts as real, and any under 50 cm⁻¹ is raised to that. Every site is taken to cover 0.2 nm², to match the calculated one, to ignore its neighbours and to trap each molecule that strikes it while it's empty. Desorption follows from that by detailed balance. “At once” marks a constant over kT/h, about 10¹³ s⁻¹, where this theory fails and no spread is given. A reaction's rate is how fast an unreacted site is converted for good, if that were its only reaction. A layer's group that leaves as a molecule counts as lost only once it's in the gas. The rate includes the wait for a molecule, so it can't exceed the collisions, and methods that all reach that limit may still differ on the barrier. Tunnelling, other conformers and a weakly bound molecule's free gliding are left out, so the spread isn't the whole error. These are single steps on an ideal face, and not rates of growth.", "celsius": [150, 250, 350, 450], "gas_pressure_Pa": 10, "log10_collisions_with_a_site_per_second": [4.8, 4.7, 4.7, 4.7], "the_whole_molecule": {"vibrations": "calculated", "entropy_of_adsorption_J_per_mol_K_at_250_C_and_1_bar": -145, "desorption": {"log10_prefactor_per_second_at_250_C": 16.1, "arrhenius_activation_energy_eV_at_250_C": {"r²SCAN+rVV10": 0.81, "rev-vdW-DF2": 0.68, "optB88-vdW": 0.73, "HSE06-D3(BJ)": 0.68, "ωB97M-V": 0.75}, "log10_rate_constant_per_second": {"r²SCAN+rVV10": [6.5, 8.3, 9.6, 10.4], "rev-vdW-DF2": [8.0, 9.6, 10.6, 11.3], "optB88-vdW": [7.4, 9.1, 10.2, 11.0], "HSE06-D3(BJ)": [8.0, 9.6, 10.6, 11.3], "ωB97M-V": [7.1, 8.8, 10.0, 10.8], "spread": [1.5, 1.3, 1.0, 0.9]}}, "log10_share_of_sites_taken_if_it_did_not_react": {"r²SCAN+rVV10": [-1.7, -3.6, -4.9, -5.8], "rev-vdW-DF2": [-3.2, -4.8, -5.9, -6.7], "optB88-vdW": [-2.6, -4.3, -5.5, -6.3], "HSE06-D3(BJ)": [-3.2, -4.9, -5.9, -6.7], "ωB97M-V": [-2.3, -4.1, -5.3, -6.1], "spread": [1.5, 1.3, 1.0, 0.9]}}, "reactions": [{"equation": "C₆H₆N* + H₂O → aniline + OH*", "vibrations": "calculated", "over_its_transition_state_from_the_bound_molecule": {"log10_prefactor_per_second_at_250_C": 12.3, "arrhenius_activation_energy_eV_at_250_C": {"r²SCAN+rVV10": 0.5, "rev-vdW-DF2": 0.47, "optB88-vdW": 0.46, "HSE06-D3(BJ)": 0.48, "ωB97M-V": 0.52}, "log10_rate_constant_per_second": {"r²SCAN+rVV10": [6.3, 7.4, 8.2, 8.8], "rev-vdW-DF2": [6.7, 7.8, 8.5, 9.0], "optB88-vdW": [6.7, 7.8, 8.5, 9.0], "HSE06-D3(BJ)": [6.5, 7.6, 8.3, 8.9], "ωB97M-V": [6.1, 7.3, 8.1, 8.7], "spread": [0.6, 0.5, 0.4, 0.3]}}, "log10_reverse_rate_constant_per_second": {"r²SCAN+rVV10": [2.2, 4.2, 5.6, 6.6], "rev-vdW-DF2": [2.7, 4.6, 5.9, 6.9], "optB88-vdW": [2.1, 4.2, 5.5, 6.6], "HSE06-D3(BJ)": [2.1, 4.1, 5.5, 6.5], "ωB97M-V": [0.4, 2.8, 4.4, 5.6], "spread": [2.3, 1.8, 1.5, 1.3]}, "desorption_of_its_by_product": {"log10_prefactor_per_second_at_250_C": 18.2, "arrhenius_activation_energy_eV_at_250_C": {"r²SCAN+rVV10": 1.24, "rev-vdW-DF2": 1.08, "optB88-vdW": 1.42, "HSE06-D3(BJ)": 1.33, "ωB97M-V": 1.44}, "log10_rate_constant_per_second": {"r²SCAN+rVV10": [3.4, 6.3, 8.2, 9.5], "rev-vdW-DF2": [5.3, 7.8, 9.4, 10.6], "optB88-vdW": [1.3, 4.6, 6.7, 8.3], "HSE06-D3(BJ)": [2.4, 5.4, 7.4, 8.9], "ωB97M-V": [1.0, 4.3, 6.5, 8.1], "spread": [4.3, 3.5, 2.9, 2.5]}}, "log10_chance_that_a_colliding_molecule_reacts_before_it_leaves": {"r²SCAN+rVV10": [-0.4, -0.9, -1.4, -1.7], "rev-vdW-DF2": [-1.3, -1.8, -2.1, -2.3], "optB88-vdW": [-1.6, -1.4, -1.7, -2.0], "HSE06-D3(BJ)": [-1.7, -2.0, -2.3, -2.5], "ωB97M-V": [-1.1, -1.6, -1.9, -2.2], "spread": [1.3, 1.1, 0.9, 0.8]}, "log10_rate_per_site_per_second": {"r²SCAN+rVV10": [3.4, 3.8, 3.3, 3.0], "rev-vdW-DF2": [3.4, 2.9, 2.6, 2.3], "optB88-vdW": [1.3, 3.3, 3.0, 2.7], "HSE06-D3(BJ)": [2.3, 2.7, 2.4, 2.2], "ωB97M-V": [1.0, 3.1, 2.8, 2.5], "spread": [2.4, 1.1, 0.9, 0.8]}}]}, "notes_on_the_results": {"doubts": ["The layer is crowded, in that its weakest molecule gains 0.3 eV less than a lone one in r²SCAN+rVV10. Any one molecule's loss can relieve that, so a fast loss may only thin the layer."]}, "run_times": ["r²SCAN+rVV10 relaxation, with the learned potential PET-MAD choosing the steps, 5 runs (146 to 160 atoms): 119 to 198 s each on 16 vCPUs (AMD EPYC).", "r²SCAN+rVV10 single point, with a search for lower electronic states, 8 runs (146 to 160 atoms): 269 to 347 s each on 16 vCPUs (AMD EPYC).", "r²SCAN+rVV10 relaxation of a molecule in the DFT code, with the learned potential PET-MAD choosing the steps, 2 runs (3 to 14 atoms): 14 to 43 s each on 8 vCPUs (AMD EPYC).", "r²SCAN+rVV10 single point of a molecule in the DFT code, with a search for lower electronic states, 2 runs (3 to 14 atoms): 15 to 53 s each on 8 vCPUs (AMD EPYC).", "search for the step's paths with the learned potential PET-MAD and D3(BJ) (160 atoms): 6,050 s on 32 vCPUs (AMD EPYC).", "r²SCAN+rVV10 search for saddles and their ends in the DFT code, with the learned potential PET-MAD choosing the steps (160 atoms): 704 s on 16 vCPUs (AMD EPYC).", "anneals by molecular dynamics, and relaxations with a learned potential, and not DFT (146 atoms): 21 s on one shared H100.", "rev-vdW-DF2 single point of a molecule in the DFT code, with a search for lower electronic states, 2 runs (3 to 14 atoms): 9 to 41 s each on 8 vCPUs (AMD EPYC, Intel Xeon).", "optB88-vdW single point of a molecule in the DFT code, with a search for lower electronic states, 2 runs (3 to 14 atoms): 16 to 38 s each on 8 vCPUs (AMD EPYC, Intel Xeon).", "HSE06-D3(BJ) single point of a molecule in the DFT code, with a search for lower electronic states, 2 runs (3 to 14 atoms): 10 to 48 s each on 8 vCPUs (AMD EPYC, Intel Xeon).", "ωB97M-V single point of a molecule in the DFT code, with a search for lower electronic states, 2 runs (3 to 14 atoms): 44 to 143 s each on 8 vCPUs (AMD EPYC, Intel Xeon).", "rev-vdW-DF2 single point, with a search for lower electronic states (157 atoms): 114 s on 16 vCPUs (AMD EPYC).", "optB88-vdW single point, with a search for lower electronic states (157 atoms): 121 s on 16 vCPUs (AMD EPYC).", "HSE06-D3(BJ) single point, with a search for lower electronic states (157 atoms): 26 s on one H200.", "ωB97M-V single point, with a search for lower electronic states (157 atoms): 54 s on one H200.", "rev-vdW-DF2 single points on 4 structures in the DFT code, with a search for lower electronic states (160 atoms): 351 s on 16 vCPUs (AMD EPYC).", "optB88-vdW single points on 4 structures in the DFT code, with a search for lower electronic states (160 atoms): 313 s on 16 vCPUs (AMD EPYC).", "HSE06-D3(BJ) single points on 4 structures in the DFT code, with a search for lower electronic states (160 atoms): 90 s on one H200.", "ωB97M-V single points on 4 structures in the DFT code, with a search for lower electronic states (160 atoms): 199 s on one H200.", "r²SCAN+rVV10 force constants by finite differences in the DFT code, 8 runs (146 to 160 atoms): 311 to 1,693 s each on 16 vCPUs (AMD EPYC, Intel Xeon).", "r²SCAN+rVV10 force constants by finite differences in the DFT code, 2 runs (3 to 14 atoms): 57 to 649 s each on 8 vCPUs (AMD EPYC, Intel Xeon)."]}